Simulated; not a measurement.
{"material": "amorphous SiO₂/largely crystalline HfO₂ with an oxide layer of 50% Li and 50% Lu", "family": "dipole layers between amorphous silica and largely crystalline hafnia", "design": {"dopant": "Li", "codopant": "Lu", "share": 50}, "added_cations_1e14_per_cm2": {"Li": 3.63, "Lu": 3.63}, "method": "Learned potentials made this structure. NEP89 quenched the two films, and PET-MAD relaxed them, and then, with every mass set to 25 u, melted the middle of the stack at 5000 K, held it at 3200 K for 4.5 ps, cooled it to 1400 K in 9 ps and then to 100 K, and relaxed it. r²SCAN at 500 eV (PAW, Γ point, dipole correction) then relaxed it for up to 12 steps, towards 0.12 eV/Å. Atoms tagged 0 stayed where the potentials put them, and those tagged 2 moved as one body. The undoped stacks' and crystalline oxides' values were calculated beforehand in the DFT code, with the same PAW files. A threshold shift is the vacuum step of a blank, which is the same stack with a layer of HfO₂, less this stack's.", "check_against_measurements": "This method missed its check: for six elements, differences between mean shifts were 0.32 V off, where 0.25 was allowed and predicting no change gives 0.44. That supports a large change's direction, and not its size. The other quantities are unchecked. No measured shift was compared for Li. No measured shift was compared for Lu.", "limits": "There is no silicon channel, gate metal or fixed charge, and the layer was put at the interface by hand. The potentials have no explicit long-range electrostatics. PET-MAD's energies favour large dipoles more than r²SCAN's do, so it probably exaggerates differences between layers. The slab's free faces can set its gap. The melt's height is fixed by an assumed volume for each oxide, which the added thickness mostly repeats.", "note": "This is one small glass. Its step scatters from glass to glass by 0.6 to 1.2 V, depending on the layer, so only the mean of many is a prediction. A state's shares are as the DFT code divides it among the atoms, and another division would give other shares.", "zero_of_the_shifts": "The blank only adds HfO₂ to HfO₂, which should shift nothing, yet its vacuum step lies 0.26 ± 0.05 V from that of the stack with no layer, for an unknown cause. So the zero of these shifts is unsure by about that much, and those from the blank were mostly more negative than the measured ones.", "threshold_shift_of_all_cells_V": {"mean": -0.632, "standard_error": 0.084, "cells": 128, "mean_from_the_stack_with_no_layer": -0.367}, "r2SCAN": {"vacuum_step_hafnia_less_silica_eV": -1.473, "slab_gap_eV": 4.012, "highest_filled_state_shares": {"O": 0.94, "Si": 0.02, "Hf": 0.01, "Lu": 0.03, "Li": 0.0}, "lowest_empty_state_shares": {"O": 0.38, "Si": 0.0, "Hf": 0.61, "Lu": 0.0, "Li": 0.0}, "threshold_shift_V": 0.077, "largest_force_left_eV_per_angstrom": 0.09, "dopants": {"Li": {"effective_coordination_number": 2.69, "oxygen_bond_angstrom": 1.969, "share_of_its_oxygens_on_Si": 0.9, "share_of_its_oxygens_on_Hf": 0.3}, "Lu": {"effective_coordination_number": 5.17, "oxygen_bond_angstrom": 2.188, "share_of_its_oxygens_on_Si": 0.48, "share_of_its_oxygens_on_Hf": 0.62}}, "Si_O_Si_bridges": 40, "oxygens_on_one_Si": 16, "O_O_bonds": 0}, "structure_from_the_learned_potentials": {"cell_angstrom": [10.5, 10.5, 28.0], "elements": "O O Si O Si O O O O O Si Si O O O O O O O Si O O Si O O O O O Si O O O O Si O Si O Si O O Si O O O Si O O O Si O Si Si Si Si Si O O O O O O O O O Si Si Si Si O Si O Si O O O Hf O O O O O O O Hf Hf O O O O O Hf Hf O O O O O O Hf Hf O O Hf O Hf O O Hf Hf O Hf Hf O O Hf O Hf O O Hf O O O O O O Hf O Hf O O Hf O O O Hf O Hf Hf O O Hf Hf O Lu Li O Li O O O O Li Lu O O Lu Lu Li O", "tags": "1110110010000111110001001100101010111010100110110100000000110000011111112122121211122221112122111121111112211221122212222121222211221112112221121111111111111111", "positions_angstrom": [[8.988, 2.149, 10.712], [10.338, 4.005, 9.405], [2.116, 0.568, 9.472], [2.556, 7.418, 8.684], [7.003, 9.44, 13.814], [9.184, 2.964, 13.44], [2.048, 0.667, 7.857], [3.734, 3.728, 5.924], [1.612, 9.552, 9.823], [0.396, 8.59, 7.64], [4.088, 7.032, 8.334], [5.14, 9.681, 6.805], [4.251, 5.845, 7.247], [4.016, 8.16, 18.532], [8.074, 10.434, 13.135], [6.494, 1.512, 10.644], [0.229, 7.303, 9.912], [0.675, 3.214, 11.82], [7.866, 5.01, 7.535], [4.957, 4.532, 6.608], [5.914, 10.472, 8.007], [8.203, 0.014, 9.299], [1.022, 4.642, 8.498], [4.654, 8.32, 7.544], [1.478, 1.149, 15.679], [8.515, 8.062, 11.163], [7.579, 8.41, 7.836], [7.849, 2.363, 8.274], [0.256, 2.59, 13.25], [9.134, 9.117, 5.763], [0.821, 3.522, 14.453], [1.551, 3.405, 7.586], [6.962, 4.235, 9.911], [1.189, 8.236, 8.988], [6.732, 2.225, 14.804], [0.004, 2.749, 10.423], [6.511, 6.33, 11.368], [7.139, 3.821, 8.354], [2.439, 9.594, 13.724], [9.204, 5.132, 5.392], [3.382, 5.624, 10.638], [6.347, 9.361, 5.73], [3.873, 10.435, 6.132], [2.249, 4.995, 9.591], [9.979, 7.318, 11.374], [7.524, 7.031, 5.648], [6.58, 3.943, 12.539], [0.9, 1.562, 9.886], [2.306, 0.413, 6.274], [3.532, 0.927, 10.09], [7.704, 5.474, 5.986], [7.001, 9.549, 8.83], [0.225, 5.644, 5.779], [2.143, 3.384, 6.044], [7.676, 8.526, 6.21], [5.615, 3.677, 7.825], [6.231, 4.824, 5.58], [2.024, 1.841, 5.54], [6.272, 8.824, 10.102], [5.768, 10.326, 14.387], [0.423, 7.21, 5.323], [0.58, 5.734, 7.373], [1.295, 9.807, 5.608], [1.266, 4.502, 5.215], [0.193, 8.676, 6.048], [6.923, 7.876, 11.323], [6.153, 4.76, 11.24], [7.826, 1.533, 9.716], [9.682, 5.872, 11.988], [5.697, 1.12, 15.375], [0.61, 1.005, 13.296], [1.359, 0.042, 14.413], [9.19, 6.886, 20.95], [0.644, 6.54, 14.566], [7.441, 9.639, 22.724], [5.693, 8.35, 22.344], [3.952, 0.209, 19.048], [2.195, 4.366, 20.761], [0.762, 0.238, 18.968], [3.944, 1.956, 22.783], [9.894, 4.668, 16.542], [0.564, 8.264, 18.085], [5.723, 8.33, 16.7], [9.197, 3.108, 22.349], [0.442, 0.522, 21.25], [5.698, 4.358, 20.764], [0.446, 1.956, 22.778], [4.23, 1.688, 15.535], [4.101, 3.218, 18.343], [5.657, 5.686, 16.865], [9.191, 8.351, 22.343], [9.002, 8.393, 18.915], [3.938, 9.641, 22.718], [7.442, 7.199, 22.771], [4.043, 5.623, 19.178], [9.588, 2.659, 18.278], [7.429, 5.475, 19.19], [6.171, 0.589, 16.902], [7.442, 5.767, 21.244], [7.963, 1.448, 17.643], [8.878, 9.822, 17.614], [4.502, 4.442, 11.03], [5.713, 9.539, 18.47], [2.376, 9.862, 17.0], [2.331, 9.176, 18.804], [3.94, 7.201, 22.77], [3.942, 4.396, 22.716], [2.427, 4.489, 18.655], [0.215, 2.842, 16.298], [0.438, 9.642, 22.715], [3.941, 5.77, 21.244], [7.299, 7.047, 16.186], [8.899, 6.895, 17.43], [7.446, 1.954, 22.785], [3.943, 0.522, 21.256], [0.444, 4.397, 22.712], [2.052, 7.569, 13.488], [5.696, 9.609, 20.766], [2.193, 6.889, 20.946], [5.697, 3.105, 22.351], [2.195, 1.637, 20.962], [2.407, 5.862, 17.199], [5.692, 6.883, 20.954], [7.108, 8.216, 19.002], [2.19, 9.612, 20.76], [9.195, 4.362, 20.761], [2.195, 3.108, 22.346], [5.696, 1.634, 20.969], [4.126, 7.019, 16.8], [7.166, 3.291, 17.823], [9.193, 1.637, 20.965], [7.444, 0.52, 21.257], [0.416, 5.394, 19.052], [1.701, 2.969, 17.561], [0.358, 8.216, 12.402], [2.191, 8.353, 22.34], [0.269, 9.49, 15.08], [5.689, 4.455, 18.571], [0.442, 5.772, 21.239], [7.447, 4.395, 22.719], [9.186, 9.612, 20.764], [9.089, 4.537, 18.515], [0.26, 10.263, 16.979], [0.443, 7.201, 22.766], [9.553, 5.179, 13.911], [9.694, 9.456, 13.364], [4.504, 6.536, 9.789], [5.021, 10.488, 10.653], [2.795, 6.435, 11.912], [9.463, 1.281, 16.207], [7.219, 0.479, 19.2], [7.722, 5.652, 14.884], [6.529, 4.176, 14.505], [3.227, 1.45, 17.286], [7.755, 8.465, 14.864], [3.351, 7.268, 15.032], [7.467, 1.972, 12.766], [0.495, 6.571, 16.664], [4.616, 2.442, 10.13], [6.293, 8.54, 12.646]]}, "structure_after_r2SCAN": {"cell_angstrom": [10.5, 10.5, 28.0], "elements": "O O Si O Si O O O O O Si Si O O O O O O O Si O O Si O O O O O Si O O O O Si O Si O Si O O Si O O O Si O O O Si O Si Si Si Si Si O O O O O O O O O Si Si Si Si O Si O Si O O O Hf O O O O O O O Hf Hf O O O O O Hf Hf O O O O O O Hf Hf O O Hf O Hf O O Hf Hf O Hf Hf O O Hf O Hf O O Hf O O O O O O Hf O Hf O O Hf O O O Hf O Hf Hf O O Hf Hf O Lu Li O Li O O O O Li Lu O O Lu Lu Li O", "tags": "1110110010000111110001001100101010111010100110110100000000110000011111112122121211122221112122111121111112211221122212222121222211221112112221121111111111111111", "positions_angstrom": [[8.96, 2.178, 10.711], [10.302, 4.011, 9.356], [2.069, 0.574, 9.47], [2.556, 7.418, 8.684], [7.134, 9.465, 13.719], [9.331, 2.926, 13.419], [2.048, 0.667, 7.857], [3.734, 3.728, 5.924], [1.605, 9.548, 9.826], [0.396, 8.59, 7.64], [4.088, 7.032, 8.334], [5.14, 9.681, 6.805], [4.251, 5.845, 7.247], [4.17, 8.122, 18.395], [8.209, 10.433, 13.012], [6.48, 1.513, 10.644], [0.24, 7.259, 9.866], [0.728, 3.243, 11.702], [7.866, 5.01, 7.535], [4.957, 4.532, 6.608], [5.914, 10.472, 8.007], [8.196, 0.016, 9.307], [1.022, 4.642, 8.498], [4.654, 8.32, 7.544], [1.667, 1.11, 15.506], [8.526, 8.02, 11.075], [7.579, 8.41, 7.836], [7.849, 2.363, 8.274], [0.403, 2.591, 13.138], [9.134, 9.117, 5.763], [1.028, 3.506, 14.317], [1.551, 3.405, 7.586], [6.975, 4.235, 9.911], [1.189, 8.236, 8.988], [6.973, 2.226, 14.843], [-0.027, 2.753, 10.36], [6.492, 6.318, 11.367], [7.139, 3.821, 8.354], [2.63, 9.616, 13.476], [9.204, 5.132, 5.392], [3.396, 5.602, 10.616], [6.347, 9.361, 5.73], [3.873, 10.435, 6.132], [2.254, 4.97, 9.587], [9.984, 7.285, 11.315], [7.524, 7.031, 5.648], [6.616, 3.928, 12.538], [0.796, 1.52, 9.818], [2.306, 0.413, 6.274], [3.459, 0.982, 10.12], [7.704, 5.474, 5.986], [7.001, 9.549, 8.83], [0.225, 5.644, 5.779], [2.143, 3.384, 6.044], [7.676, 8.526, 6.21], [5.615, 3.677, 7.825], [6.231, 4.824, 5.58], [2.024, 1.841, 5.54], [6.261, 8.812, 10.09], [5.912, 10.419, 14.223], [0.423, 7.21, 5.323], [0.58, 5.734, 7.373], [1.295, 9.807, 5.608], [1.266, 4.502, 5.215], [0.193, 8.676, 6.048], [6.942, 7.852, 11.282], [6.168, 4.744, 11.242], [7.804, 1.534, 9.71], [9.695, 5.839, 11.925], [5.831, 1.161, 15.268], [0.776, 1.012, 13.13], [1.562, 0.044, 14.208], [9.362, 6.848, 20.765], [0.715, 6.527, 14.468], [7.613, 9.601, 22.538], [5.866, 8.312, 22.158], [4.111, 0.183, 18.887], [2.367, 4.328, 20.575], [0.975, 0.226, 18.742], [4.117, 1.918, 22.597], [10.053, 4.608, 16.374], [0.729, 8.23, 17.933], [5.82, 8.34, 16.518], [9.369, 3.069, 22.163], [0.614, 0.484, 21.064], [5.871, 4.32, 20.578], [0.618, 1.918, 22.592], [4.382, 1.782, 15.359], [4.282, 3.182, 18.174], [5.798, 5.682, 16.693], [9.364, 8.313, 22.157], [9.16, 8.36, 18.736], [4.11, 9.602, 22.533], [7.614, 7.16, 22.585], [4.215, 5.588, 19.002], [9.733, 2.59, 18.09], [7.593, 5.453, 19.007], [6.236, 0.567, 16.78], [7.614, 5.729, 21.058], [8.113, 1.41, 17.416], [9.063, 9.798, 17.442], [4.518, 4.423, 11.027], [5.849, 9.514, 18.3], [2.578, 9.794, 16.804], [2.489, 9.148, 18.622], [4.112, 7.162, 22.584], [4.115, 4.358, 22.53], [2.608, 4.432, 18.483], [0.388, 2.788, 16.138], [0.61, 9.603, 22.529], [4.113, 5.731, 21.058], [7.435, 7.072, 16.091], [9.077, 6.866, 17.27], [7.619, 1.916, 22.599], [4.115, 0.484, 21.07], [0.616, 4.359, 22.526], [2.092, 7.601, 13.396], [5.868, 9.571, 20.58], [2.365, 6.851, 20.76], [5.869, 3.066, 22.165], [2.368, 1.598, 20.776], [2.591, 5.787, 17.03], [5.864, 6.844, 20.768], [7.265, 8.171, 18.753], [2.362, 9.574, 20.575], [9.367, 4.323, 20.575], [2.368, 3.07, 22.161], [5.868, 1.595, 20.783], [4.257, 7.012, 16.638], [7.339, 3.264, 17.668], [9.365, 1.599, 20.779], [7.616, 0.481, 21.072], [0.585, 5.34, 18.864], [1.863, 2.918, 17.408], [0.373, 8.193, 12.322], [2.364, 8.314, 22.154], [0.513, 9.436, 14.868], [5.859, 4.439, 18.387], [0.614, 5.733, 21.053], [7.619, 4.357, 22.533], [9.359, 9.574, 20.578], [9.239, 4.465, 18.342], [0.438, 10.203, 16.776], [0.615, 7.163, 22.58], [9.658, 5.15, 13.851], [9.8, 9.445, 13.287], [4.513, 6.516, 9.776], [4.973, 10.538, 10.642], [2.813, 6.423, 11.877], [9.651, 1.219, 16.016], [7.406, 0.449, 19.004], [7.845, 5.686, 14.8], [6.618, 4.204, 14.498], [3.4, 1.42, 17.123], [7.893, 8.532, 14.802], [3.393, 7.294, 14.922], [7.572, 1.977, 12.721], [0.666, 6.496, 16.556], [4.527, 2.497, 10.215], [6.381, 8.517, 12.633]]}, "run_times": ["melt and quench of 2 cells with the learned potential PET-MAD, 64 runs (160 atoms): 1,886 to 5,383 s each on 4 vCPUs (AMD EPYC, Intel Xeon).", "r²SCAN relaxation, 128 runs (160 atoms): 102 to 1,441 s each on 16 vCPUs (AMD EPYC, Intel Xeon).", "HSE06 single point, 4 runs (160 atoms): 375 to 519 s each on 16 vCPUs (AMD EPYC)."]}